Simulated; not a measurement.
{"formula": "Na2PrErSe4", "space_group": "P2/m", "property": "relaxed structure and formation energy", "method": {"name": "r²SCAN+rVV10", "program": "our DFT code"}, "notes": ["A learned potential took the relaxation's first steps, and DFT finished it. No distortion of lower symmetry was looked for, except any that an order of spins or orbitals brings, so the crystal may be unstable against one.", "The hull is built from a list of measured and predicted phases of these elements, in the same method. Most of those were relaxed by a learned potential and then loosely by DFT, which in a few left the potential's cell as it was.", "A label such as Na1 counts that element's sites, in the structure's order.", "The formation energy is relative to bcc Na, double hcp Pr, hcp Er (taken without spin, though weak 5d moments would lower that metal by about 20 meV per atom in r²SCAN with 4f frozen) and trigonal Se.", "Our list of phases has no other structure of this formula, so none was compared.", "Pr and Er are calculated as trivalent, with their 4f electrons held in the core, so those moments and levels are left out. Their PAW files are pslibrary's, regenerated with an added f projector that was set by agreement with VASP.", "Holding 4f in the core leaves false steps in formation energy from one lanthanide to the next. The energy above the hull mostly cancels these steps. A frozen 4f shell overstates the lanthanides' contraction. In our r²SCAN tests against measured cells, insulators' volumes were typically 2% too large with Pr or Nd and 1 to 2% too small with Dy to Tm, against 0.5% too large with Y, La or Lu.", "The gap in r²SCAN+rVV10 is usually too narrow, but the 4f levels that are left out, above all Pr's and Tb's, can really lie inside a wide gap, and make the real one narrower still."], "values": {"formation_energy_eV_per_atom": -1.958, "energy_above_hull_meV_per_atom": 11, "band_gap_eV": 2.08, "gap_is_direct": true, "least_direct_gap_eV": 2.08, "density_g_per_cm3": 5.36, "volume_Å3_per_atom": 25.97, "magnetic_order_without_4f_moments": "none", "dimensions_of_bonding": 3, "is_polar": false, "nearest_neighbours_Å": {"Er–Se": 2.85, "Pr–Se": 2.95, "Na–Se": 2.97}, "neighbours": {"Na1": "6 Se (4 at 3.06 and 2 at 3.07 Å) [NaSe₆ octahedron, angles 86 to 94°]", "Na2": "6 Se at 2.97 Å [NaSe₆ octahedron, angles 86 to 94°]", "Pr": "6 Se (4 at 2.95 and 2 at 2.96 Å) [PrSe₆ octahedron, angles 86 to 94°]", "Er": "6 Se (2 at 2.85 and 4 at 2.86 Å) [ErSe₆ octahedron, angles 86 to 94°]", "Se1": "1 Er at 2.85 Å, 2 Pr at 2.95 Å and 3 Na (2 at 2.97 and 1 at 3.07 Å)", "Se2": "2 Er at 2.86 Å, 1 Pr at 2.96 Å and 3 Na (1 at 2.97 and 2 at 3.06 Å)"}, "lowest_mixture_of_other_formulas": [{"formula": "NaErSe2", "space_group": "R-3m", "share_of_atoms": 0.5, "formation_energy_eV_per_atom": -1.991, "structure_is_from": "the Materials Project"}, {"formula": "NaPrSe2", "space_group": "R-3m", "share_of_atoms": 0.5, "formation_energy_eV_per_atom": -1.947, "structure_is_from": "the Materials Project"}], "energy_above_that_mixture_meV_per_atom": 11}, "structure": {"cell": {"a": 7.24, "b": 4.173, "c": 7.286, "beta": 109.31}, "sites": [["Na", "1a", 0, 0, 0], ["Na", "1e", 0.5, 0.5, 0], ["Pr", "1f", 0, 0.5, 0.5], ["Er", "1g", 0.5, 0, 0.5], ["Se", "2m", 0.258, 0, 0.7391], ["Se", "2n", 0.2664, 0.5, 0.2668]], "relaxed_in": "r²SCAN+rVV10", "before_relaxation": {"source": "a calculated one from the Alexandria database", "space_group": "P2/m", "cell": {"a": 7.306, "b": 4.216, "c": 7.426, "beta": 109.13}, "sites": [["Na", "1a", 0, 0, 0], ["Na", "1e", 0.5, 0.5, 0], ["Pr", "1f", 0, 0.5, 0.5], ["Er", "1g", 0.5, 0, 0.5], ["Se", "2m", 0.2558, 0, 0.735], ["Se", "2n", 0.267, 0.5, 0.2703]]}}, "notes_on_the_results": {"notes": ["Through its 6 Se, Na1 shares edges with 6 Na, 4 Pr and 2 Er, and corners with 6 Er. Through its 6 Se, Na2 shares edges with 6 Na, 2 Pr and 4 Er, and corners with 6 Pr. Through its 6 Se, Pr shares edges with 6 Na, 2 Pr and 4 Er, and corners with 6 Na. Through its 6 Se, Er shares edges with 6 Na, 4 Pr and 2 Er, and corners with 6 Na.", "No moments survive from a start with parallel spins.", "The band gap is direct, at Γ. The conduction bands are as low at the zone-boundary point k = (0.5, 0.5, −0.5), to within 0.01 eV. Here k is in the reciprocal axes of the conventional cell."], "on_the_method": {"known_error": "On compounds with a large volume per atom in our tests, it missed measured formation enthalpies by 0.06 eV per atom and volumes by 1.7% on average. Its competing phases and elements may have used any of our builds. Put on one zero, their energies agreed within 0.13 meV per atom in nine of ten, but about one magnetic run in fifty ended in another state."}}, "run_times": {"relaxation_and_ground_state": ["The learned potential PET-OMat, first guess at the structure, which DFT may not use (8 atoms): 6 s on 4 vCPUs (AMD EPYC).", "Our DFT code, r²SCAN+rVV10 single point, 2 runs (8 atoms): 19 s (48 k-points, spin-polarised) and 20 s (200 k-points) on 4 vCPUs (Intel Xeon).", "Our DFT code, r²SCAN+rVV10 relaxation (8 atoms, 48 k-points, 5 steps): 21 s on 4 vCPUs (Intel Xeon).", "Our DFT code, r²SCAN+rVV10 single point with band energies (8 atoms, 48 k-points, bands at 114 k-points): 13 s on 16 vCPUs (Intel Xeon).", "Our DFT code, r²SCAN+rVV10 single point with band energies (8 atoms, 48 k-points, bands at 10 k-points): 13 s on 4 vCPUs (Intel Xeon).", "Together these used 8.7 vCPU-minutes."]}}